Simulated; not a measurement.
{"formula": "Y3AuC", "space_group": "Pnma", "property": "plasma frequency and Fermi velocity", "method": {"name": "r²SCAN", "program": "The DFT code and BoltzTraP2 26.3.1", "known_error": "In our tests on 28 metals, its plasma frequencies missed the measured ones by 13% in the median and were mostly too high, most of all in the magnets Fe and FeSn, at 1.7 and 2.6 times the measured."}, "notes": ["BoltzTraP2 interpolated the bands from 1480 irreducible k-points. The sums over the Fermi surface are at 300 K, without spin–orbit coupling. The plasma frequency is Drude's, unscreened. All electrons are taken to have one mean free path λ, which isn't calculated. Correlations that make electrons heavier are left out.", "These are the figures of the magnetic order that is given, and can change much with that order.", "The remaining notes are on the crystal's structure and ground state.", "r²SCAN can give a metal moments that are too large, or that the real one lacks, and can choose the wrong order."], "structure": {"cell": {"a": 8.877, "b": 3.678, "c": 13.958}, "sites": [["Y", "4c", 0.0012, 0.25, 0.1019], ["Y", "4c", 0.1813, 0.25, 0.5317], ["Y", "4c", 0.3076, 0.25, 0.8079], ["Au", "4c", 0.4114, 0.25, 0.1887], ["C", "4c", 0.1676, 0.25, 0.9552]], "relaxed_in": "r²SCAN", "starting_structure": "a calculated one from the Alexandria database"}, "values": {"plasma_frequency_eV": 1.75, "rms_fermi_velocity_1e5_m_per_s": 1.88, "resistivity_times_mean_free_path_1e-16_ohm_m2": 34.2, "lowest_plasma_frequency_eV": 1.41, "highest_plasma_frequency_eV": 2.23, "resistivity_times_mean_free_path_along_best_axis_1e-16_ohm_m2": 23.1, "resistivity_times_mean_free_path_along_worst_axis_1e-16_ohm_m2": 45.2, "spin_polarisation_of_current_percent": -7}, "ground_state": {"method": "r²SCAN", "program": "dft", "energy_above_hull_meV_per_atom": 21, "magnetic_order": "ferromagnetic", "kind_of_order_is_decided_in_this_method": false}, "notes_on_the_results": {"notes": ["The plasma frequency is 2.23 eV along b, 1.47 along a and 1.41 along c, with a root mean square of 1.75.", "The resistivity times λ is 23.1 × 10⁻¹⁶ Ω m² along b, 44.8 along c and 45.2 along a, with a harmonic mean of 34.2.", "The mean plasma frequency is 1.19 eV for the majority spin and 1.28 eV for the minority spin, which add in squares. In these sums the two spins have 0.49 and 0.26 states per eV and atom, with root-mean-square velocities of 1.58 and 2.33 × 10⁵ m/s. With one relaxation time, the current's spin polarisation is 7%, in favour of the minority spin.", "The remaining notes are on the crystal's structure and ground state.", "The crystal lies 21 meV per atom above another structure of this formula, one built by analogy with a form of Sc₃AuC, in space group Pnma too but with its atoms arranged differently."]}, "run_times": {"this_property": ["r²SCAN single point with band energies, 13 runs (20 atoms, 198 k-points, spin-polarised): from 73 s to 3.9 min (both of those: bands at 320 k-points) on 16 vCPUs, summing to 29 min.", "BoltzTraP2, band interpolation and Boltzmann transport, 5 runs (20 atoms, 26 bands): from 4 s (228 irreducible k-points) to 20 s (1,480 irreducible k-points) on 4 vCPUs (Intel Xeon), summing to 40 s.", "Together these used 7.9 vCPU-hours."]}}